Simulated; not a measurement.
{"formula": "Y1.75Gd0.25O3", "space_group": "Ia-3", "property": "random alloy", "of": {"alloy": "(Y1-xGdx)2O3", "x": 0.125}, "method": {"name": "r²SCAN on a special quasirandom cell of 40 atoms, at 0 K and without the entropy of mixing; the gap is HSE06's without spin–orbit coupling, from that cell's highest filled level to its lowest empty one", "program": "The DFT code, and icet 4.0 for the arrangement"}, "notes": ["The gap is that of one small arrangement, whose outermost levels may lie on a few atoms, so it can differ in a larger cell.", "r²SCAN can choose the wrong magnetic order for an end member, or give one to a crystal that really has none.", "The cell holds only 2 Gd atoms, so it is a rough stand-in for a random alloy.", "The distances are means over each shared site's 6 nearest atoms.", "Gd could take 2 kinds of site, and which it prefers wasn't sought."], "structure": {"cell": {"a": 10.634}, "sites": [[{"Y": 0.875, "Gd": 0.125}, "8a", 0, 0, 0], [{"Y": 0.875, "Gd": 0.125}, "24d", 0.2823, 0, 0.25], ["O", "48e", 0.0987, 0.141, 0.6299]], "relaxed_in": "r²SCAN", "starting_structure": "one between the relaxed Y2O3 and Gd2O3, both begun in the structure of Y2O3, which is a measured one from the Crystallography Open Database"}, "values": {"band_gap_eV": 5.56, "mixing_energy_meV_per_atom": 1.2, "interaction_parameter_eV_per_shared_site": 0.027, "formation_energy_eV_per_atom": -3.852, "net_spin_moment_μB_per_atom": 0.0, "mean_sizes_of_spin_moments_in_atomic_spheres_μB": {"Gd": 6.85}, "density_g_per_cm3": 5.37, "volume_Å3_per_atom": 15.03, "volume_above_vegards_law_percent": 0.0, "mean_nearest_neighbour_distances_Å": {"Y–O": 2.29, "Gd–O": 2.32}}, "ground_state": {"method": "r²SCAN", "program": "dft", "energy_above_hull_meV_per_atom": 1}, "notes_on_the_results": {"notes": ["The cell's spins were started in the ferrimagnetic order that was found for Gd2O3. No other start was tried, so a lower state may exist, and a real alloy's spins may be disordered. The mixing energy is taken from each end member's own lowest state, which for Y2O3 has no moments.", "The structure is the supercell's average, in Y2O3's symmetry, and the atoms lie up to 0.04 Å from its sites. A learned potential took the relaxation's first steps, and DFT finished it.", "The formation energy is relative to hcp Y (ferromagnetic in r²SCAN, unlike the real metal; the moments lower it by about 40 meV per atom), ferromagnetic hcp Gd and O₂ molecules.", "Another structure of this formula, one built by analogy with a form of DyY₇O₁₂, in space group I2_12_12_1, is level with the crystal, and has nearly the same volume."], "on_the_method": {"known_error": "In our tests on crystals other than halides to which it gave 4 to 6 eV, HSE06 missed 14 measured band gaps by 0.4 eV on average, nearly always too narrow, and 28 edges of absorption by as much, either way."}}, "run_times": {"this_property": ["The learned potential PET-MAD, first guess at the structure, which DFT may not use (40 atoms): 13 s on 4 vCPUs (AMD EPYC).", "r²SCAN single point, 3 runs (40 atoms): from 15 s (4×4×4 k-mesh) to 1.8 min (16 k-points, spin-polarised, light settings) on 4 vCPUs, summing to 3.0 min.", "r²SCAN single point, 59 runs (spin-polarised): from 18 s (40 atoms, 3×3×3 k-mesh, light settings) to 4.9 min (40 atoms, 4×4×4 k-mesh) on 16 vCPUs, summing to 95 min.", "r²SCAN relaxation, 3 runs (40 atoms, 3×3×3 k-mesh): from 12 s (4 steps) to 2.4 min (spin-polarised, 4 steps) on 16 vCPUs (AMD EPYC), summing to 4.6 min.", "r²SCAN single point with band energies, 2 runs (40 atoms, 3×3×3 k-mesh): 2 s (bands at 12 k-points) and 3 s (bands at 26 k-points) on one H100 GPU.", "r²SCAN single point with band energies, 4 runs (40 atoms, 4×4×4 k-mesh, spin-polarised): from 1.9 min (bands at 22 k-points) to 7.5 min (bands at 81 k-points) on 16 vCPUs, summing to 19 min.", "The learned potential PET-OMat, first guess at the structure, which DFT may not use (40 atoms): 9 s on 4 vCPUs (Intel Xeon).", "The learned potential PET-OMat, relaxations of the shaken end members, with the choice of their supercell (40 atoms): 22 s on 4 vCPUs (AMD EPYC).", "icet and the learned potential PET-OMat, search for a special quasirandom structure, and its relaxation to start DFT from (40 atoms): 52 s on 4 vCPUs (AMD EPYC).", "HSE06 single point with band energies (40 atoms, 2×2×2 k-mesh, bands at 2 k-points, spin-polarised): 4.9 min on 32 vCPUs (AMD EPYC).", "Together these used 34 vCPU-hours and 5 s of an H100.", "Its runs, timed or not, include those on its pure end members."]}}